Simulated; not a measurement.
{"formula": "HfCrIr2", "space_group": "P4/mmm", "property": "altermagnetism and spin splitting", "method": {"name": "r²SCAN", "program": "dft", "known_error": "Its classing of a given order agreed with a second analysis for all 137 antiferromagnets in our tests, so it is as sure as the calculated order and structure."}, "notes": ["These values belong to the calculated collinear order, which may well not be the real one, and another order would have others.", "The values leave out spin–orbit coupling.", "The remaining notes are on the crystal's structure and ground state.", "r²SCAN puts the magnetic metals Cr, Fe and Co too low in energy beside many of their compounds, so one that has been made can seem unstable, most of all where that element is among its competing phases.", "r²SCAN can give a metal moments that are too large, or that the real one lacks, and can choose the wrong order."], "caution": "The crystal's structure or ground state is in some doubt; see the notes after the results.", "values": {"is_altermagnet": false, "largest_spin_moment_within_a_sphere_μB": 3.24}, "structure": {"cell": {"a": 4.148, "c": 3.626}, "sites": [["Hf", "1a", 0, 0, 0], ["Cr", "1c", 0.5, 0.5, 0], ["Ir", "2e", 0, 0.5, 0.5]], "relaxed_in": "r²SCAN", "starting_structure": "a calculated one from the Alexandria database"}, "ground_state": {"method": "r²SCAN", "program": "dft", "energy_above_hull_meV_per_atom": 3, "magnetic_order": "antiferromagnetic", "kind_of_order_is_decided_in_this_method": false}, "notes_on_the_results": {"notes": ["In the calculated order, spins are opposed in all of the Cr–Cr pairs at 3.63 Å and in all at 4.15 Å. The real crystal's pattern can be another.", "It isn't an altermagnet, since a translation takes one spin's atoms to the other's, which makes the two spins' bands the same at every k-point. None of the orders that were searched is one.", "The remaining notes are on the crystal's structure and ground state.", "The magnetic order is undecided, since the lowest states are too close to rank with confidence."]}}